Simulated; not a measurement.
{"formula": "ZnS", "space_group": "F-43m", "property": "a dopant's or impurity's charge states, levels and formation energy", "of": {"defect": "Se on S's site"}, "series": ["Guests on S's site in ZnS (F-43m)", "Se on S's site in different crystals"], "results": {"r²SCAN": {"method": {"name": "r²SCAN supercell at one k-point, searched from several starting structures in PBEsol, corrected for its size, and set against HSE06's band edges, with the energies of the states that are stable or nearly so from a larger supercell of 128 atoms", "program": "VASP 6.6.1 for the supercells and the alignment of the band edges, and our DFT code for the host's permittivities, gap in HSE06 and competing phases, with our own scripts for the search, the relaxations and the size correction", "known_error": "As it's run here, against 16 measured levels of s and p elements on a site (12 in Si or Ge), this method was 0.09 eV off on average, or 7% of the gap (34% at worst), where guessing mid-gap is 31% off. That passed our mark. It gave no value for 2 more. The tests of the method as it's run here weren't blind: the calculation, and our rules for which values count, were refined after results on those cases had been seen, though nothing was fitted to them. Formation energies were checked only for 8 interstitial 3d metals in Si, and were 0.43 eV (16%) from measured ones on average, and mostly too low.", "formation_energies": "They are VASP's, all raised by 0.03 eV, which is our DFT code's difference from it on single points at a charge of 0, each with its own elements. That is because VASP's PAW files here are lighter."}, "values": {"host_band_gap_in_HSE06_eV": 3.38, "stable_charges": [0], "transition_levels": [], "formation_energy_with_fermi_level_at_valence_band_top_eV": {"+2": 0.95, "0": 0.07}, "formation_energy_with_fermi_level_in_mid_gap_eV": 0.07, "growth_for_these_energies": {"favours_the_defect": "most", "chemical_potentials_from_elements_at_0_K_eV": {"Se": -1.7, "S": -1.97}, "in_equilibrium_with": ["solid ZnSe from the Materials Project"]}}, "bader_charges": {"method": "Bader's partition of r²SCAN's density in our DFT code, on VASP's structures and spins, in units of e. They are usually much smaller than formal charges.", "by_the_cell's_charge": {"0": {"guest": -0.85, "atom_that_it_replaces": -0.97, "nearest_neighbours": [{"element": "Zn", "count": 4, "mean_charge": 0.93, "in_the_perfect_crystal": 0.97}]}}}, "second_code": {"method": "Our DFT code repeated the stable states in r²SCAN as single points on VASP's structures and spins, with its own PAW files and its own energies of the elements. It then searched each for a lower electronic state, with the spin free and the atoms held. The structures, the band edges, any change in a larger supercell and any hydrogen-like estimate are taken from the first calculation, so those aren't checked.", "formation_energy_from_the_elements_in_mid_gap": {"VASP_eV": 0.31, "dft_eV": 0.34, "difference_as_percent": 9.7}, "search_by_charge": {"0": "It found no state more than 0.05 eV lower."}}}, "HSE06": {"method": {"name": "HSE06 supercell at one k-point, with the atoms relaxed from where r²SCAN left them after a search in PBEsol, and corrected for its size, with r²SCAN's changes of energy in a larger supercell of 128 atoms", "program": "Our DFT code, after the semilocal runs in VASP 6.6.1, with our own scripts for the search, the relaxations and the size correction", "known_error": "As it's run here, against 18 measured levels of s and p elements on a site (13 in Si or Ge), this method was 0.08 eV off on average, or 9% of the gap (36% at worst), and mostly too high, where guessing mid-gap is 32% off. That passed our mark. The tests of the method as it's run here weren't blind: the calculation, and our rules for which values count, were refined after results on those cases had been seen, though nothing was fitted to them."}, "values": {"host_band_gap_eV": 3.38, "stable_charges": [0], "transition_levels": []}}, "DD-RSH-CAM": {"method": {"name": "DD-RSH-CAM supercell at one k-point, with the atoms relaxed from where r²SCAN left them after a search in PBEsol, and corrected for its size, with r²SCAN's changes of energy in a larger supercell of 128 atoms", "program": "Our DFT code, after the semilocal runs in VASP 6.6.1, with our own scripts for the search, the relaxations and the size correction", "known_error": "As it's run here, against 16 measured levels of s and p elements on a site (13 in Si or Ge), this method was 0.10 eV off on average, or 10% of the gap (42% at worst), and mostly too high, where guessing mid-gap is 31% off. That passed our mark. It gave no value for 2 more. The tests of the method as it's run here weren't blind: the calculation, and our rules for which values count, were refined after results on those cases had been seen, though nothing was fitted to them."}, "values": {"host_band_gap_eV": 4.09, "stable_charges": [0], "transition_levels": []}}}, "agreement": "The functionals r²SCAN, HSE06 and DD-RSH-CAM agree that this defect stays neutral, with no donor or acceptor level. These results aren't independent: the hybrids start from r²SCAN's structures and spins, or from each other's, and try no other charge, and r²SCAN takes HSE06's band edges.", "formation_energy_from_the_elements_in_mid_gap": {"about": "The guest comes from its element at 0 K, and any atom that it replaces returns to its own, so no compound limits their chemical potentials. The Fermi level is in the middle of HSE06's gap, and each method has its own lowest charge there. The elements have r²SCAN's structures and magnetic orders in each method, but for weak moments and moves worth under 0.05 eV, and any change that r²SCAN found in a larger supercell is added in each. Unless it's noted otherwise, the r²SCAN and rev-vdW-DF2 values are VASP's, shifted by our DFT code's difference from it on single points in r²SCAN. The HSE06 value comes from the same code and supercells as its levels, with no dispersion forces. The rev-vdW-DF2 value comes from single points in VASP on r²SCAN's structures and spins, at each charge within 0.5 eV of the lowest in r²SCAN. HSE06's and rev-vdW-DF2's formation energies haven't been checked against measurements.", "r²SCAN": {"program": "VASP, shifted towards our DFT code", "charge": 0, "energy_eV": 0.34}, "HSE06": {"program": "our DFT code", "charge": 0, "energy_eV": 0.33, "by_charge_with_fermi_level_at_valence_band_top_eV": {"0": 0.33}}, "rev-vdW-DF2": {"program": "VASP, shifted towards our DFT code", "charge": 0, "energy_eV": 0.43}, "agreement": {"on_the_sign": "they agree", "spread_eV": 0.1, "spread_as_percent_of_the_mean_size": 27}}, "explaining_quantities": {"about": "These are for the first supercell, and the charges that came out stable, except those whose energy is only an estimate. Each functional relaxes from the last one's structure, and stops once it's predicted to gain under 8 meV more (16 in r²SCAN, after its first step), so distances may be a few hundredths of an Å off its own minimum, or still the last one's. One k-point can split bonds that should be equal, by as much as 6% for a soft centre in a narrow gap, and so a splitting of that size doesn't show a real distortion. A guest's move off its site may be false too. Orbitals are Kohn–Sham ones at the supercell's one k-point, which misses the band edges, and count from that functional's own valence-band top with no correction for the cell's charge, so they aren't transition levels. The nearest atoms needn't all be bonded.", "host_band_edges_on_r²SCAN's_structure_with_the_mean_potentials_aligned": {"r²SCAN": {"valence_band_top_eV": 0.0, "conduction_band_bottom_eV": 2.7}, "HSE06": {"valence_band_top_eV": -0.45, "conduction_band_bottom_eV": 2.92}}, "host_static_permittivity_in_r²SCAN_principal_values": [8.5, 8.5, 8.5], "r²SCAN": {"moments_and_shares": "within VASP's atomic spheres", "nearest_atoms_of_the_replaced_atom_Å": {"Zn": [2.33, 2.33, 2.34, 2.34]}, "by_charge": {"0": {"no_atom_moved_in_this_functional": true, "nearest_atoms_Å": {"Zn": [2.41, 2.42, 2.42, 2.42]}, "guest_off_its_site_Å": 0.0, "largest_move_of_a_host_atom_Å": 0.09, "the_cell's_moment_μB": 0, "highest_filled_orbital": {"eV": -0.03, "percent_on_the_guest": 6}, "lowest_empty_orbital": {"eV": 3.63, "percent_on_the_guest": 1}}}}, "HSE06": {"moments_and_shares": "Hirshfeld's and Voronoi's, in our DFT code", "nearest_atoms_of_the_replaced_atom_Å": {"Zn": [2.33, 2.33, 2.34, 2.34]}, "by_charge": {"0": {"no_atom_moved_in_this_functional": true, "nearest_atoms_Å": {"Zn": [2.41, 2.42, 2.42, 2.42]}, "guest_off_its_site_Å": 0.0, "largest_move_of_a_host_atom_Å": 0.09, "the_cell's_moment_μB": 0, "highest_filled_orbital": {"eV": -0.06, "percent_on_the_guest": 7}, "lowest_empty_orbital": {"eV": 4.35, "percent_on_the_guest": 1}}}}, "DD-RSH-CAM": {"moments_and_shares": "Hirshfeld's and Voronoi's, in our DFT code", "nearest_atoms_of_the_replaced_atom_Å": {"Zn": [2.33, 2.33, 2.34, 2.34]}, "by_charge": {"0": {"no_atom_moved_in_this_functional": true, "nearest_atoms_Å": {"Zn": [2.41, 2.42, 2.42, 2.42]}, "guest_off_its_site_Å": 0.0, "largest_move_of_a_host_atom_Å": 0.09, "the_cell's_moment_μB": 0, "highest_filled_orbital": {"eV": -0.06, "percent_on_the_guest": 8}, "lowest_empty_orbital": {"eV": 5.11, "percent_on_the_guest": 1}}}}}, "structure": {"host": {"relaxed_in": "r²SCAN", "relaxed_by": "our DFT code", "cell": {"a": 5.39}, "sites": [["Zn", "4a", 0, 0, 0], ["S", "4c", 0.25, 0.25, 0.25]], "starting_structure": "a measured one from the Crystallography Open Database"}, "defect_in_r²SCAN": {"supercell_vectors_Å": [[-8.085, 0.0, 8.085], [0.0, 8.085, 8.085], [-8.085, 8.085, 0.0]], "the_16_nearest_atoms_from_the_guest_by_charge_Å": {"0": [["Zn", 1.4, -1.39, 1.4], ["Zn", -1.4, -1.39, -1.4], ["Zn", -1.4, 1.4, 1.4], ["Zn", 1.4, 1.4, -1.39], ["S", 0.0, 2.7, -2.71], ["S", -2.71, 2.7, 0.0], ["S", 2.7, -0.01, -2.71], ["S", 0.0, 2.7, 2.71], ["S", -2.71, -0.01, 2.71], ["S", -2.71, 0.0, -2.71], ["S", 2.71, 2.71, 0.01], ["S", 0.0, -2.71, 2.71], ["S", 2.71, 0.0, 2.71], ["S", 0.01, -2.71, -2.71], ["S", -2.71, -2.71, 0.0], ["S", 2.71, -2.71, 0.0]]}}}, "notes": {"on all the methods": ["Charges from +2 to −2 were calculated, in a supercell of 54 atoms whose images lie 11.4 Å apart. There, at one mean-value k-point, away from Γ, VASP relaxed 22 defect structures with PBEsol, and then, with r²SCAN, the best at each charge that the defect held. A relaxation stops, often at its first step in the second functional, once it is predicted to gain under 4 meV more in the first or 8 meV in the second (16 after its first step), and that gain is counted. One that runs out of steps may have up to 50 meV left. The size correction (after Kumagai and Oba) uses a static permittivity of 8.5. Of the structures in PBEsol, 4 began from random distortions, at a charge of 0. Where PBEsol left other forms near the best there, the lowest few were relaxed in r²SCAN too. Last, two in PBEsol began from the best structure of a nearby charge. That stage found no clearly lower state that is counted.", "At a charge of 0, it has 4 Zn at 2.42 Å, where S had 4 Zn at 2.33 Å.", "An electron that might trap itself beside it wasn't sought.", "Only the nearest neighbours are listed, so longer bonds may be left out.", "Every value leaves out spin–orbit coupling, which in r²SCAN narrows the host's gap by 0.02 eV (1%).", "The host was relaxed with its symmetry kept. On a coarser k-mesh that both codes took, VASP's gap with the supercell's PAW files differs from our DFT code's in HSE06 by −0.023 eV (−0.7%), and in DD-RSH-CAM by −0.018 eV (−0.4%).", "DD-RSH-CAM's share of exact exchange comes from the electronic permittivity in r²SCAN, and wasn't made self-consistent. Fitted to the screening in the random-phase approximation on r²SCAN's bands, its inverse range is 1.30 Å⁻¹.", "The search can still miss a lower structure. In 91 settled defects of a random sample, twelve further random starting structures at each charge that they held lowered the least energy at some Fermi level by over 0.1 eV in 11, in r²SCAN's first supercell. The median of those falls was 0.4 eV (17% of the gap), and the largest 1.9 eV. Counting unstable charges too, 27 of 424 states fell by over 0.1 eV. This record's values include no such further random structures.", "To scale any error here, 0.1 eV is 3% of this crystal's gap in HSE06. The tests and other runs of ours that the methods' notes cite mostly used earlier builds of the programs."], "on r²SCAN": ["Aligned by the mean electrostatic potential, HSE06's valence-band top lies 0.45 eV below r²SCAN's, and its conduction-band bottom 0.22 eV above r²SCAN's, whose gap is 2.70 eV with the supercell's settings. Unless it is said below, a deep level stays put while those edges move, so its depth changes by that edge's shift.", "With r²SCAN, VASP also relaxed the states that are stable or nearly so in a larger supercell, of 128 atoms whose images lie 15.2 Å apart, and corrected them likewise. That changed their energies by −0.01 eV at 0. The results include those changes, while the structures are the first cell's. Any other charge takes the change of the nearest one that was repeated. Counting from the valence-band top, the first cell alone gave no level in the gap.", "The defect is neutral at every Fermi level, with no level in the gap. No positive state was found to be stable in the gap (though the crossing (+2/0) lies only 0.44 eV inside the valence band).", "HSE06 often makes so wide a gap too narrow, by a few tenths of an eV or, in the widest, by over 2 eV, so levels may lie further from one edge or both than is given, and one just inside the true gap may be missed. The edges' error also passes into the formation energies of charged states, and of those with a shallow or localised carrier.", "The chemical potentials rest on energies at 0 K in r²SCAN, by our DFT code, of the elements, the host and any competing phases, each relaxed within its symmetry and searched for lower magnetic states in small cells. Those phases were picked from lists of known and predicted crystals by earlier calculations and learned potentials' estimates, so one may have been missed. Unmeasured cells that seem to be only the host with a little of the guest weren't counted.", "The formation energy depends only on the difference between the two chemical potentials, and other pairs may give the same."], "on HSE06": ["Our DFT code then relaxed the perfect cell and two of the defect's structures in HSE06, on the same lattice. The perfect cell's atoms hardly moved. The valence-band top is the perfect cell's highest level, moved by HSE06's step from its k-point to the true top, and the gap of 3.4 eV is HSE06's by our DFT code.", "At each structure's end our DFT code searched for a lower electronic state, with the net spin free. The atoms were held in that search, so it can miss a state that is lower only once they have moved. For the states that count it found none more than 0.03 eV lower.", "With r²SCAN, VASP also relaxed the states that are stable or nearly so in a larger supercell, of 128 atoms whose images lie 15.2 Å apart, and corrected them likewise. That changed their energies by −0.01 eV at 0. HSE06 wasn't run in that cell, and its energies at those charges are given the same changes. Any other charge takes the change of the nearest one that was repeated.", "The defect is neutral at every Fermi level, with no level found in the gap. No positive state was found to be stable in the gap (though the crossing (+2/0) lies only 0.39 eV inside the valence band). No negative state was found to be stable in the gap.", "Counting from the valence-band top, the study from r²SCAN's energies, in the same gap, has no level in the gap.", "At a charge of +2 it can rearrange, but the best such structure that was found misses being stable by 0.79 eV where it comes nearest: it has 1 S at 2.26 Å and 3 Zn at 2.51 to 2.57 Å, where S had 4 Zn at 2.33 Å (of which 1 Zn is now 3.29 Å away), and lies 0.7 Å off the site, and one S atom has moved 0.9 Å towards the defect's site.", "The defect's own relaxation in HSE06 gained 0.01 eV at +2 and 0.00 eV at 0.", "HSE06 often makes so wide a gap too narrow, by a few tenths of an eV or, in the widest, by over 2 eV, so levels may lie further from one edge or both than is given, and one just inside the true gap may be missed."], "on DD-RSH-CAM": ["Our DFT code then relaxed the perfect cell and two of the defect's structures in DD-RSH-CAM, on the same lattice. The perfect cell's atoms hardly moved. The valence-band top is the perfect cell's highest level, moved by DD-RSH-CAM's step from its k-point to the true top, and the gap of 4.1 eV is DD-RSH-CAM's by our DFT code. DD-RSH-CAM's share of exact exchange falls from 100% at short range to 18% at long range, which is the inverse of the crystal's electronic permittivity, and is half way between at 0.4 Å.", "At each structure's end our DFT code searched for a lower electronic state, with the net spin free. The atoms were held in that search, so it can miss a state that is lower only once they have moved. For the states that count it found none more than 0.03 eV lower.", "With r²SCAN, VASP also relaxed the states that are stable or nearly so in a larger supercell, of 128 atoms whose images lie 15.2 Å apart, and corrected them likewise. That changed their energies by −0.01 eV at 0. DD-RSH-CAM wasn't run in that cell, and its energies at those charges are given the same changes. Any other charge takes the change of the nearest one that was repeated.", "The defect is neutral at every Fermi level, with no level found in the gap. No positive state was found to be stable in the gap (though the crossing (+2/0) lies only 0.03 eV inside the valence band). No negative state was found to be stable in the gap.", "Counting from the valence-band top, the study from r²SCAN's energies, in HSE06's gap of 3.4 eV, has no level in the gap.", "At a charge of +2 it can rearrange, but the best such structure that was found misses being stable by 0.05 eV where it comes nearest: it has 1 S at 2.26 Å and 3 Zn at 2.52 to 2.58 Å, where S had 4 Zn at 2.33 Å (of which 1 Zn is now 3.24 Å away), and lies 0.7 Å off the site, and one S atom has moved 0.9 Å towards the defect's site.", "The defect's own relaxation in DD-RSH-CAM gained 0.04 eV at +2 and 0.00 eV at 0."]}, "run_times": ["HSE06 single point, with a search for lower states, in our DFT code (54 atoms): 116 s on 8 vCPUs (AMD EPYC).", "HSE06 relaxation, with a search for lower states, in our DFT code, 3 runs (54 atoms): 53 to 306 s each on 8 vCPUs (AMD EPYC, Intel Xeon).", "HSE06 band edges of the host in our DFT code (2 atoms): 4 s on 16 vCPUs (AMD EPYC).", "DD-RSH-CAM single point, with a search for lower states, in our DFT code (54 atoms): 165 s on 8 vCPUs (AMD EPYC).", "DD-RSH-CAM relaxation, with a search for lower states, in our DFT code, 3 runs (54 atoms): 70 to 215 s each on 8 vCPUs (AMD EPYC).", "DD-RSH-CAM band edges of the host in our DFT code (2 atoms): 7 s on 16 vCPUs (AMD EPYC).", "HSE06 single point of a reference in our DFT code, 2 runs (3 to 32 atoms): 17 to 44 s each on 8 vCPUs (AMD EPYC).", "r²SCAN single point, with a search for lower states, in our DFT code, 2 runs (54 atoms): 30 to 48 s each on 8 vCPUs (AMD EPYC, Intel Xeon).", "r²SCAN single point of a reference in our DFT code, 2 runs (3 to 32 atoms): 3 to 7 s each on 8 vCPUs (AMD EPYC)."]}